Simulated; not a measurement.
{"formula": "NbCo4Ir", "space_group": "F-43m", "property": "Mössbauer parameters", "of": {"nucleus": "193Ir"}, "method": {"name": "r²SCAN", "program": "dft", "known_error": "In our tests its isomer shifts missed 7 measured ones by 0.12 mm/s on average, of a range of 2.5, but none was in an alloy."}, "notes": ["The parameters are for atoms at rest. They are calculated with harder PAW data than usual. Velocities are for the γ ray of 73 keV.", "The hyperfine field rests on the calculated magnetic order, leaves out its orbital and dipolar parts, which can be as large, and isn't given as a value. It has hardly been tested at this nucleus, and may be several times off.", "The isomer shift is against Ir metal, from the density at the nucleus by a straight line that is fitted to the measured shifts of 7 sites. So few sites make the known error itself unsure, and five of them are complex ions, which we calculated in salts of our own choice.", "The values leave out spin–orbit coupling.", "The remaining notes are on the crystal's structure and ground state.", "r²SCAN puts the magnetic metals Cr, Fe and Co too low in energy beside many of their compounds, so one that has been made can seem unstable, most of all where that element is among its competing phases.", "r²SCAN can give a metal moments that are too large, or that the real one lacks, and can choose the wrong order."], "values": {"sites": {"Ir": {"isomer_shift_mm_per_s": 0.24, "quadrupole_splitting_mm_per_s": 0, "contact_hyperfine_field_T": null}}}, "structure": {"cell": {"a": 6.674}, "sites": [["Nb", "4a", 0, 0, 0], ["Co", "16e", 0.6246, 0.6246, 0.6246], ["Ir", "4c", 0.25, 0.25, 0.25]], "relaxed_in": "r²SCAN", "starting_structure": "a calculated one from the Alexandria database"}, "ground_state": {"method": "r²SCAN", "program": "dft", "energy_above_hull_meV_per_atom": 16, "magnetic_order": "ferromagnetic"}, "notes_on_the_results": {"notes": ["At Ir the calculation gives a contact hyperfine field of +17.5 T, counted as positive along the crystal's net spin moment.", "By Löwdin's projections, Ir's d orbitals hold 8.03 electrons. These counts move charge from anions to cations, so they compare only between sites with like neighbours, and to about 0.03 electron."]}, "run_times": {"this_property": ["r²SCAN single point with electric field gradients, 2 runs (6 atoms, spin-polarised, 800 eV cutoff): 3.4 min (14×14×14 k-mesh) and 4.8 min (17×17×17 k-mesh) on 4 vCPUs (AMD EPYC).", "r²SCAN single point (6 atoms, 11×11×11 k-mesh, spin-polarised): 71 s on 4 vCPUs (AMD EPYC).", "Together these used 37 vCPU-minutes."]}}